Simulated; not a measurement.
{"formula": "Ba2SrIn2O6", "space_group": "I4/mmm", "property": "surface energy and band edges", "of": {"face": "(1 0 1)", "termination": "InO, with O at 0.45 Å beneath it as cut"}, "method": {"name": "r²SCAN on a slab, with HSE06 for the band edges that are marked so", "program": "dft", "known_error": "In our tests on ten faces, ionisation energies were on average 0.4 eV off in HSE06 and 0.8 in r²SCAN, and up to 1.1 and 1.7 too low (MgO), and seven faces' affinities 0.3 and 0.4 eV off on average, and up to 0.9 and 1.2; the surface energy is untested."}, "notes": ["The band edges are the crystal's own, and leave out the face's states in the gap.", "The cut breaks 13.4 Ba–O (2.96 to 3.02 Å), 4.5 In–O (2.12 Å) and 4.5 Sr–O (2.64 Å) bonds per nm², for the two new faces together.", "The slab is bare and stoichiometric. A learned potential (PET-OMat) chose its cut and starting positions, from which r²SCAN relaxed it, with its middle held. A reconstruction may have been missed.", "The remaining notes are on the crystal's structure and ground state.", "The gap of an oxide of Zn, Cd, In or tetravalent Sn in r²SCAN is often half the real one."], "structure": {"cell": {"a": 4.164, "c": 21.046}, "sites": [["Ba", "4e", 0, 0, 0.1814], ["Sr", "2a", 0, 0, 0], ["In", "4e", 0, 0, 0.4033], ["O", "4e", 0, 0, 0.3038], ["O", "8g", 0, 0.5, 0.0775]], "relaxed_in": "r²SCAN", "starting_structure": "a calculated one, made by putting other elements into a structure from the Materials Project or the Crystallography Open Database and relaxing it with the learned potential PET-OMat", "slab": {"atoms": 55, "thickness_A": 20.4, "surface_cell": {"a": 4.16, "b": 10.93, "gamma": 101.0}}}, "values": {"surface_energy_J_per_m2": 0.85, "ionisation_energy_eV": 4.42, "electron_affinity_eV": 2.97, "ionisation_energy_hse06_eV": 4.87, "electron_affinity_hse06_eV": 2.67, "gap_at_face_eV": 1.35, "empty_surface_states_below_conduction_bottom_eV": 0.11, "tensile_surface_stress_averaged_over_directions_N_per_m": 1.6, "outer_atoms_move_out_from_slab_middle_A": {"In": -0.15, "O": 0.01}}, "ground_state": {"method": "r²SCAN", "program": "dft", "energy_above_hull_meV_per_atom": 0, "magnetic_order": "none"}, "run_times": {"this_property": ["The learned potential PET-OMat, first guess at the structure, which DFT may not use (11 atoms): 8 s on 4 vCPUs (Intel Xeon).", "The learned potential PET-OMat, screening and relaxations of candidate slabs, 3 runs (at most 128 atoms): from 34 s (1 face) to 4.8 min (13 faces) on 16 vCPUs (AMD EPYC), summing to 7.0 min.", "r²SCAN relaxation in a fixed cell, 3 runs (cell with vacuum): from 9 s (11 atoms, 16 k-points, 2 steps) to 63 s (33 atoms, 8 k-points, 6 steps) on 4 vCPUs (Intel Xeon), summing to 91 s.", "r²SCAN relaxation in a fixed cell, 3 runs (cell with vacuum): from 29 s (55 atoms, 12 k-points, 7 steps) to 46 s (55 atoms, 8 k-points, 6 steps) on 16 vCPUs (AMD EPYC), summing to 1.9 min.", "r²SCAN single point, 9 runs: from 8 s (11 atoms, 75 k-points) to 49 s (33 atoms, 8 k-points, cell with vacuum) on 4 vCPUs, summing to 3.8 min.", "r²SCAN single point, 3 runs (cell with vacuum): from 13 s (33 atoms, 21 k-points) to 48 s (55 atoms, 10 k-points) on 16 vCPUs (AMD EPYC), summing to 83 s.", "r²SCAN single point with band energies, 3 runs (cell with vacuum): from 16 s (22 atoms, 25 k-points, bands at 23 k-points) to 50 s (55 atoms, 10 k-points, bands at 24 k-points) on 16 vCPUs, summing to 1.8 min.", "r²SCAN single point with band energies, 2 runs (11 atoms, bands at 1 k-point): 8 s (49 k-points) and 11 s (147 k-points) on 4 vCPUs (Intel Xeon).", "HSE06 single point with band energies (11 atoms, 147 k-points, bands at 2 k-points): 11 s on 16 vCPUs (AMD EPYC).", "HSE06 single point, 3 runs (cell with vacuum): from 16 s (11 atoms, 9 k-points) to 89 s (33 atoms, 9 k-points) on 16 vCPUs (AMD EPYC), summing to 2.8 min.", "Together these used 4.4 vCPU-hours.", "These runs were for 3 cuts of its faces together."]}}